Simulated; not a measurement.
{"molecule": "MoI5", "what": "The cross section and rate for the ionisation of molybdenum pentaiodide by electrons, with its polarisability, in the gas", "formula": "I5Mo", "about": "Each species is calculated as one molecule in vacuum, in its lowest form found. Molecules are chosen to fill series, and some have never been made.", "series": ["The ions of MI5, in the gas", "The ions of MoX5, in the gas", "The ions of MoCl₅₋ₙIₙ, in the gas", "The ions of MoIₙ, in the gas"], "method": {"structure": "The lowest form found of the neutral, a doublet, from starts that the learned potential OrbMol-v2 proposed. It was relaxed in ωB97X-D3(BJ), in PySCF.", "cross_section": "The binary-encounter-Bethe (BEB) model of Kim and Rudd (Phys. Rev. A 50, 3954), a formula with no fitted constant, on the binding and kinetic energies of Hartree–Fock orbitals from PySCF 2.15.1. Those are in def2-TZVP. The level with the largest share (91%) of the orbital that ωB97X-D3(BJ)'s ion lacks is moved to ωB97M-V's vertical ionisation energy, as is any that lies above that, and the others keep Hartree–Fock's energies, which are often too deep. The rates depend strongly on those levels, so they're rougher than the peak. It's the total over all the ions that a collision gives, but leaves out excitation followed by autoionisation. Orbitals of like energies are listed together. Atoms beyond Ne have that basis uncontracted, and SBKJC core potentials, after Huo and Kim (Chem. Phys. Lett. 319, 576). Ionisation from those cores is left out.", "on_G₀W₀'s_levels": "The same sum, on ωB97X-D3(BJ)'s orbitals in that basis, with their binding energies from PySCF's G₀W₀ (density-fitted, by analytic continuation), and with no level moved. Each estimates a band of the photoelectron spectrum, without spin–orbit coupling, though beyond about 20 eV a real band often breaks up into satellites. Levels that DFT puts deeper than 40 eV only keep DFT's energies, and are marked so. A level's make-up is Löwdin's, in the free atoms' orbitals. Each spin has levels of its own, which only roughly stand for the ion's multiplets.", "dipole_and_polarisability": "ωB97M-V without its VV10 term, in PySCF, with all electrons in x2c-TZVPPall and diffuse functions. The polarisability is the electronic part alone, from the dipole in small static fields."}, "checks_against_measurements": ["On 1 measured peak cross section of a transition metal's compound, BEB on Hartree–Fock's levels is off by 0.30 Å² (2.0%), but that is too few to judge. BEB on G₀W₀'s levels is off by 9.7%.", "The rates, and the cross sections away from the peak, aren't checked.", "On 23 measured first photoelectron bands of transition metals' compounds (mostly closed shells), G₀W₀ is off by a mean of 0.25 eV (2.6%) and at most 0.7 eV, which passes the limit of 5% that was set beforehand. Their deeper levels aren't checked.", "On 16 measured polarisabilities (of hydrides, halides, three metallocenes and OsO4), ωB97M-V is off by a mean of 0.31 Å³ (3.6%), which passes the limit of 6% that was set beforehand, as do its trends. It had no case like this one, so this counts as unchecked."], "vertical_ionisation_energy_eV": {"ωB97M-V": 8.32, "PBE0-D3(BJ)": 7.88, "r²SCAN-D4": 7.71, "B2GP-PLYP-D3(BJ)": 7.8, "CCSD(T)": 7.99}, "Hartree–Fock_orbitals_[binding_eV,kinetic_eV,electrons]": [[8.9, 16.0, 2, "moved to the ionisation energy"], [9.2, 16.1, 1], [9.9, 15.9, 4], [10.1, 15.2, 3], [10.4, 14.3, 2], [10.7, 27.6, 1], [11.3, 12.3, 1], [11.8, 13.4, 3], [12.1, 13.2, 2], [12.7, 16.1, 2], [12.8, 12.1, 1], [12.8, 22.1, 1], [13.1, 14.3, 1], [13.1, 21.0, 1], [13.5, 28.4, 4], [13.8, 14.0, 1], [15.6, 41.0, 1], [23.9, 11.8, 3], [24.6, 11.5, 4], [25.3, 11.6, 1], [25.5, 10.1, 2], [52.0, 50.7, 3], [56.0, 50.1, 3], [84.0, 33.3, 1], [87.1, 32.8, 1]], "BEB_cross_section_Å²": {"10 eV": 0.632, "12 eV": 3.2, "15 eV": 8.73, "20 eV": 16.5, "30 eV": 24.8, "50 eV": 29.4, "70 eV": 29.0, "100 eV": 26.7, "200 eV": 19.6, "500 eV": 10.8, "1000 eV": 6.4}, "its_peak": {"eV": 56, "Å²": 29.5}, "BEB_rate_coefficient_for_Maxwellian_electrons_m³_per_s": {"kT = 2 eV": {"value": 1.6e-15, "with_the_methods'_highest_and_lowest_ionisation_energies": [1.6e-15, 1.9e-15]}, "kT = 3 eV": {"value": 1.1e-14, "with_the_methods'_highest_and_lowest_ionisation_energies": [1.1e-14, 1.2e-14]}, "kT = 5 eV": {"value": 6.2e-14, "with_the_methods'_highest_and_lowest_ionisation_energies": [6.2e-14, 6.5e-14]}, "kT = 10 eV": {"value": 2.6e-13, "with_the_methods'_highest_and_lowest_ionisation_energies": [2.6e-13, 2.7e-13]}}, "on_G₀W₀'s_levels": {"G₀W₀_levels_[binding_eV,kinetic_eV,electrons,make-up]": [[8.2, 16.2, 2, "100% I 5p"], [8.6, 37.6, 1, "57% I 5p, 42% Mo 4d"], [9.0, 15.8, 4, "97% I 5p"], [9.2, 17.1, 2, "94% I 5p"], [9.6, 14.4, 4, "99% I 5p"], [10.8, 12.7, 2, "94% I 5p"], [11.1, 14.2, 4, "97% I 5p"], [11.6, 14.0, 1, "80% I 5p, 20% Mo 4d"], [11.7, 19.8, 2, "66% I 5p, 33% Mo 4d"], [11.7, 27.0, 2, "51% I 5p, 44% Mo 4d"], [11.9, 22.3, 3, "62% I 5p, 34% Mo 4d"], [12.2, 28.3, 1, "57% Mo 4d, 43% I 5p"], [12.4, 17.6, 2, "76% I 5p"], [12.4, 24.0, 1, "65% I 5p, 27% Mo 4d"], [20.7, 11.8, 6, "94% I 5s"], [21.4, 10.8, 2, "86% I 5s"], [21.9, 11.0, 2, "84% I 5s"], [47.7, 50.5, 3, "99% Mo 4p", "DFT's"], [48.7, 50.4, 3, "99% Mo 4p", "DFT's"], [75.4, 33.3, 2, "98% Mo 4s", "DFT's"]], "BEB_cross_section_Å²": {"10 eV": 1.52, "12 eV": 5.2, "15 eV": 12.2, "20 eV": 20.7, "30 eV": 30.0, "50 eV": 34.5, "70 eV": 33.7, "100 eV": 30.7, "200 eV": 22.2, "500 eV": 12.2, "1000 eV": 7.16}, "its_peak": {"eV": 53, "Å²": 34.6}, "BEB_rate_coefficient_for_Maxwellian_electrons_m³_per_s": {"kT = 2 eV": 2.5e-15, "kT = 3 eV": 1.6e-14, "kT = 5 eV": 8.2e-14, "kT = 10 eV": 3.3e-13}, "agreement": "Its first level, at 8.13 eV, is 3% below ωB97M-V's vertical ionisation energy without its spin–orbit shift. Its peak is 17% above that on Hartree–Fock's levels, and its rate at kT = 3 eV is 43% above theirs."}, "in_ωB97M-V": {"dipole_moment_D": 2.1, "mean_polarisability_Å³": 34.8}, "atoms_in_ωB97X-D3(BJ)_Å": "Mo 0.000 0.000 0.000; I -1.716 -0.465 -1.886; I -1.822 -0.939 1.587; I 0.628 1.527 1.999; I 1.773 -1.734 -0.189; I 0.736 2.002 -1.473", "run_times": ["ωB97X-D3(BJ) relaxations of a neutral species, with its vibrations, and its single points in four functionals and with spin–orbit coupling, and its ions at that structure, its Hartree–Fock orbitals and its dipole in small fields, in PySCF (6 atoms): 3,901 s on 16 vCPUs (AMD EPYC).", "ωB97X-D3(BJ) single points of a neutral and its cation, with the neutral's Hartree–Fock orbitals and G0W0 levels, in PySCF (6 atoms): 581 s on 16 vCPUs (AMD EPYC)."]}